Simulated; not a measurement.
{"formula": "Tl2MgMnBr6", "space_group": "P2_1/c", "property": "orbital make-up of the electronic states", "method": {"name": "r²SCAN+U+rVV10 (U = 1.7 eV on Mn), with Löwdin's projections of the states", "program": "our DFT code", "known_error": "In our tests on eleven compounds of Cr to Ni, VASP's U, which acts on other orbitals than our DFT code's, gave the d states 1 to 9 points more of the valence edge, in one made the lowest empty state another band's, and moved the d states' centre up by up to 0.4 eV and the anion's p down by up to 0.6 in the five where those were compared, while another choice of orbitals often changes a share by 10 to 60% of itself."}, "notes": ["Our DFT code projects the states on free atoms' orbitals, made orthogonal by Löwdin's method, and our own script averages over energy, so counts and shares are approximate.", "A shell's centre is the mean energy of the middle 80% of its filled states, over all its element's atoms, and its marks are the means around their 10% and 90% points. Its count includes its share of the bonds, so a formally empty shell has one too.", "Energies are from the valence-band top, and states are counted down to −12 eV, or −17 for Tl 6s, Tl 6p and Br 4p. A shell may have gaps between its marks, so its centre is a mean and needn't be a level. Weight in a distant band can pull a mark far out, and the centre too.", "The U lowers the filled states of the shell that it acts on and raises the empty ones, so these figures depend on its size.", "The shares of the highest filled and the lowest empty state are means over any states that are degenerate with them. Those within 0.3 eV can differ, since a flatter band nearby can outweigh that state.", "These states are calculated without spin–orbit coupling, which would split Br 4p and Tl 6p.", "The remaining notes are on the crystal's structure and ground state.", "In our tests on five chlorides and bromides, the gap in r²SCAN with a U was up to 1.5 eV too narrow.", "r²SCAN+U+rVV10 can choose the wrong magnetic order, or give one to a crystal that really has none."], "caution": "Some of these results are doubtful; see the notes after them.", "structure": {"cell": {"a": 7.277, "b": 7.467, "c": 12.81, "beta": 124.58}, "sites": [["Tl", "4e", 0.2673, 0.0615, 0.75], ["Mg", "2a", 0, 0, 0], ["Mn", "2d", 0.5, 0, 0.5], ["Br", "4e", 0.1813, 0.001, 0.2492], ["Br", "4e", 0.233, 0.7036, 0.0324], ["Br", "4e", 0.3304, 0.2021, 0.0327]], "relaxed_in": "r²SCAN+U+rVV10 (U = 1.7 eV on Mn)", "starting_structure": "a calculated one from the Alexandria database"}, "values": {"filled_shells": {"Tl 6s": {"electrons_per_atom": 2.0, "centre_eV": -3.27, "lower_mark_eV": -4.6, "upper_mark_eV": -0.4}, "Tl 6p": {"electrons_per_atom": 0.8, "centre_eV": null, "lower_mark_eV": null, "upper_mark_eV": -1.2}, "Mn 3d": {"electrons_per_atom": 5.2, "centre_eV": -3.36, "lower_mark_eV": -4.3, "upper_mark_eV": -1.2}, "Br 4p": {"electrons_per_atom": 5.6, "centre_eV": -1.86, "lower_mark_eV": -3.9, "upper_mark_eV": -0.6}}, "shares_within_0.3_eV_of_the_valence_band_top_percent": {"Br 4p": 76, "Tl 6s": 18, "Mn 3d": 4, "Tl 6p": 1, "the rest": 1}, "shares_within_0.3_eV_of_the_conduction_band_bottom_percent": {"Mn 3d": 43, "Tl 6p": 7, "Br 4p": 6, "Tl 6s": 1, "the rest": 44}, "shares_of_the_highest_filled_state_percent": {"Br 4p": 76, "Tl 6s": 21, "Mn 3d": 2, "the rest": 1}, "shares_of_the_lowest_empty_state_percent": {"Br 4p": 8, "Mn 3d": 4, "Tl 6p": 2, "Tl 6s": 2, "the rest": 84}}, "ground_state": {"method": "r²SCAN+U+rVV10", "program": "our DFT code", "energy_above_hull_meV_per_atom": 35, "magnetic_order": "antiferromagnetic"}, "notes_on_the_results": {"notes": ["Part of Tl 6p lies far down, among the s bands, which pull its lower mark down to −14.3 eV, and can pull its centre too, which comes out at −4.39 eV, so neither is given as a value.", "The rest of the states lies in shells that aren't named, such as most elements' outer s, or in no orbital, as between the atoms. At the conduction-band bottom it is so large that the named shells are a poor description. Most metals' empty p shells aren't projected on, so their neighbours' counts and shares take in part of that weight."]}, "run_times": {"this_property": ["Our DFT code, r²SCAN+U+rVV10 single point with density of states (20 atoms, 48 k-points, 384-point k-mesh for the density of states, spin-polarised): 9.0 min on 16 vCPUs (Intel Xeon)."]}}